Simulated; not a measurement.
{"formula": "SrGeO3", "space_group": "Pm-3m", "property": "relaxed structure and ground state", "method": {"name": "PBE", "program": "dft", "in_general": "The crystal is relaxed with density functional theory in a plane-wave PAW code, using PBE, a GGA functional, with spin. DFT starts from a learned potential's guess (PET-MAD or PET-OMat) where that lies near the starting structure, and from the starting structure too where the guess goes far. A few collinear magnetic orders are tried wherever a moment survives, and the relaxation keeps the starting symmetry unless such an order lowers it. All this is at 0 K, for perfectly ordered crystals, without zero-point energy, spin–orbit coupling, a Hubbard U or long-range dispersion forces."}, "values": {"volume_Å3_per_atom": 11.45, "density_g_per_cm3": 6.04, "formation_energy_eV_per_atom": -2.157, "band_gap_eV": 0.0, "magnetic_order": "none"}, "structure": {"cell": {"a": 3.854}, "sites": [["Sr", "1a", 0, 0, 0], ["Ge", "1b", 0.5, 0.5, 0.5], ["O", "3c", 0, 0.5, 0.5]], "relaxed_in": "PBE", "starting_structure": "a measured one from the Crystallography Open Database", "before_relaxation": {"space_group": "Pm-3m", "cell": {"a": 3.797}, "sites": [["Sr", "1a", 0, 0, 0], ["Ge", "1b", 0.5, 0.5, 0.5], ["O", "3c", 0, 0.5, 0.5]]}}, "measured": ["Measured at 298 K: a = 3.797 Å (Nakatsuka et al., Journal of Mineralogical and Petrological Sciences 113, 280, 2018; COD 1551299). That crystal was made under high pressure. The relaxed volume is 4.6% larger."], "notes_on_the_results": {"notes": ["Relaxed SrGeO₃: space group Pm-3m, 5 atoms in the primitive cell, 11.45 Å³ per atom, 6.04 g/cm³", "Neighbours: Sr has 12 O at 2.73 Å [SrO₁₂ cuboctahedron]. Ge has 6 O at 1.93 Å [GeO₆ octahedron]. O has 2 Ge at 1.93 Å (180° apart) and 4 Sr at 2.73 Å. The shortest Sr–Ge distance is 3.34 Å, Sr–Sr 3.85 Å and Ge–Ge 3.85 Å.", "Formation energy: −2.157 eV per atom, from fcc Sr (space group Fm-3m), Ge (space group Fd-3m) and O₂ molecules.", "Magnetism: no moments survive from a start with parallel spins.", "Band gap (PBE): none, as the valence and conduction bands overlap, by at least 0.18 eV. The density of states at the Fermi level, averaged over about 0.1 eV, is under 0.02 per eV per atom."]}, "run_times": {"this_calculation": ["The learned potential PET-MAD, first guess at the structure, which DFT may not use (5 atoms): 11 s on 4 vCPUs (Intel Xeon).", "PBE single point, 4 runs (5 atoms): from 4 s (256 k-points, spin-polarised) to 5 s (500 k-points, spin-polarised, light settings) on 4 vCPUs (AMD EPYC), summing to 18 s.", "PBE relaxation, 2 runs (5 atoms): 5 s (686 k-points, 4 steps) and 6 s (500 k-points, 5 steps) on 4 vCPUs (AMD EPYC).", "PBE single point with band energies, 3 runs (5 atoms, 686 k-points): from 3 s (bands at 11 k-points) to 7 s (bands at 416 k-points) on 4 vCPUs (AMD EPYC), summing to 15 s.", "Together these used 3.7 vCPU-minutes."]}}